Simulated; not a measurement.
{"step": "SiCl3F* → SiCl2F* + Cl*", "face": "ZrSi₂(021)", "about": "Part of a network of reactions for the thermal atomic layer deposition of ZrSi2 on itself. The slab was cut from the crystal at rev-vdW-DF2's lattice (a = 3.698, b = 14.789, c = 3.674 Å), and is 8.9 Å thick, with its lowest 56% of atoms held and Si outermost. In rev-vdW-DF2 it had the lowest surface energy, by only 2.8%, of 36 endings of 9 low-index faces that aren't polar, each in its smallest cell, at chemical potentials midway between those of the film's equilibria with its two neighbouring solids. In rev-vdW-DF2's tests of this slab with Cl, CO and an adatom, a finer k-mesh than the energies' moved an energy of adsorption by up to 0.02 eV (1.3%), a wider cell (where the site was the same) by 0.03 eV (2.3%), and more held layers by 0.10 eV (7.1%), where the percentages are of those energies' mean size. By rev-vdW-DF2's static energies this ending would take up more Si even at the film's Si-poor limit, so a lone fragment here binds to a face that would probably be partly covered.", "method": "Plane-wave PAW DFT in our DFT code. rev-vdW-DF2 made the structures and vibrations, from starts that learned potentials proposed, and r²SCAN+rVV10, optB88-vdW and RPBE are single points on those structures. optB88-vdW is close kin to rev-vdW-DF2, so their agreement shows little, and RPBE has no dispersion, so it binds large fragments too weakly. A star marks what is adsorbed. Each fragment is alone in its cell on a clean face, where a film that grows is crowded and rough. Energies are electronic, with no zero-point energy unless they say so. The slab is Zr18Si36, with its lowest 30 atoms held, in a cell of 0.92 nm² by 27.5 Å, with a dipole correction. Its k-mesh is 2×2 shifted for structures and 3×3 for energies, which are extrapolated from a Gaussian smearing of 0.2 eV. Each energy had a search for lower electronic states. rev-vdW-DF2's also tested for a magnet, and the other methods have spin only where it found one. Wavenumbers are with the slab held still, so by the reduced mass the stretch of a bond to one of its atoms is too low, by up to about half where that atom is much the lighter. Reactants and products are each at their lowest found, and apart, from runs that aren't among those timed here. For a metal complex that any cycle doses, a whole silane, H2, O2, O3 and N2O, that is only among the forms in which it lands from the gas. Free molecules and solids were relaxed in rev-vdW-DF2 too, in cells and meshes of their own, and each method has one cutoff for them and the slab. Atoms count as bonded within 1.22 times the sum of their covalent radii plus 0.1 Å, and hollows of different stacking aren't told apart.", "search": "The learned potential PET-MAD began 18 scans and 40 guesses with the bonds half made, and refined the lowest, which it also tried at 24 other places. Another learned potential climbed from 32 copies of the lowest tops. DFT tried 3 of the lowest paths, and a lower one may exist. Moves between sites and conformers are taken to be faster than the step. One calculator jumped between all these structures, which is the likely cause of any warning on its trajectory's energy.", "known_errors": ["Against 15 barriers of small molecules on Ru, Rh, Ir and NiAl, derived from measurements (three are those of functionals that match molecular beams, one of them RPBE), the mean absolute error was 0.41 eV (46% of the mean size) in rev-vdW-DF2, 0.50 (55%) in r²SCAN+rVV10, 0.35 (39%) in optB88-vdW and 0.16 (18%) in RPBE. On average rev-vdW-DF2 put the 7 from the gas 0.56 eV (77%) too low, the 5 splittings on the surface 0.29 eV (31%) too low and the 3 recombinations 0.28 eV (22%) too high. In rev-vdW-DF2, 29 differences between them of over 0.2 eV (0.87 on average) were 58% off, and 86% had the right sign. So rev-vdW-DF2 missed our pass mark (0.2 eV and 25%, with differences under 50% off and 85% right in sign). RPBE met it. Trends between faces are barely tested. No measured case had a halogen, a precursor or a large ligand, or was on Mo or a silicide.", "A random 162 steps were searched again on PET-MAD alone, about three times as hard and from another seed. In rev-vdW-DF2 its top was over 0.1 eV lower (about 14% of a typical barrier) in 24, and that much higher in 11. Only 10 of the lower ones were converged saddles that lead to the products, and those were at most 0.5 eV lower.", "As a test of the program alone, VASP made r²SCAN+rVV10 single points on the same structures for 1099 steps of smaller fragments without spin. Its barriers differed from our DFT code's by a mean 0.004 eV (0.6% of their mean size), and by at most 0.03."], "outcome": "The top is a saddle that was converged on DFT's forces, with a negative curvature along its mode. DFT relaxations from its two sides gave the structures before and after it. Those could stop at 0.05 eV/Å, so either may be a shelf and no true minimum. It's the highest point of a path of several stages, not all of which DFT followed. The reactants are still whole on both sides of this saddle, so it only changes how they're bound. A further search went on from there towards the products, and its top lies 0.76 eV lower in rev-vdW-DF2.", "top_above_the_reactants_eV": {"rev-vdW-DF2": 0.24, "r²SCAN+rVV10": 0.29, "optB88-vdW": 0.27, "RPBE": 0.64, "range": "0.40 eV, 111% of their mean size (0.05 eV without RPBE)"}, "top_above_the_free_molecule_eV": {"rev-vdW-DF2": -0.11, "r²SCAN+rVV10": -0.07, "optB88-vdW": -0.19, "RPBE": 0.84, "range": "1.03 eV, 340% of their mean size (0.12 eV without RPBE)", "signs": "differ, but only by RPBE's"}, "reaction_energy_eV": {"rev-vdW-DF2": -1.59, "r²SCAN+rVV10": -1.67, "optB88-vdW": -1.5, "RPBE": -1.06, "range": "0.61 eV, 42% of their mean size (0.17 eV without RPBE)", "signs": "agree"}, "rates": {"about": "By transition-state theory, at kT/h over the highest in free energy of the top and the two sides, with no tunnelling, diffusion or count of equivalent paths. Where two fragments meet, a constant is per site, and is to be multiplied by both coverages. The adsorbate's atoms vibrate harmonically on a rigid slab, with imaginary modes and those under 50 cm⁻¹ raised to that, which understates the entropy of what is loosely bound.", "°C": [200, 300, 400], "forward": {"rev-vdW-DF2_zero_point_change_to_the_top_eV": -0.02, "rev-vdW-DF2_prefactor_over_the_top_at_300_°C_per_s": "1.3e+12", "log10_rate_constant_per_s": {"rev-vdW-DF2": [9.7, 10.1, 10.4], "r²SCAN+rVV10": [9.2, 9.7, 10.1], "optB88-vdW": [9.4, 9.9, 10.2], "RPBE": [5.5, 6.7, 7.5], "range": [4.2, 3.4, 2.9], "range_without_RPBE": [0.5, 0.4, 0.3]}}, "backward": {"rev-vdW-DF2_zero_point_change_to_the_top_eV": 0.0, "rev-vdW-DF2_prefactor_over_the_top_at_300_°C_per_s": "4.9e+12", "log10_rate_constant_per_s": {"rev-vdW-DF2": [-6.8, -3.4, -1.0], "r²SCAN+rVV10": [-8.3, -4.6, -2.0], "optB88-vdW": [-6.2, -2.9, -0.6], "RPBE": [-5.4, -2.2, 0.0], "range": [2.9, 2.4, 2.0], "range_without_RPBE": [2.1, 1.7, 1.4]}}, "from_the_gas": {"about": "Of an ideal gas that is trapped at every collision, and then either leaves or takes this step, on 15 sites a nm².", "collisions_per_site_and_s_at_10_Pa": [6500.0, 5900.0, 5500.0], "log10_chance_per_collision": {"rev-vdW-DF2": [-3.3, -3.3, -3.2], "r²SCAN+rVV10": [-3.6, -3.6, -3.5], "optB88-vdW": [-2.4, -2.6, -2.6], "RPBE": [-13.4, -11.6, -10.3], "range": [11.0, 9.0, 7.7], "range_without_RPBE": [1.2, 1.0, 0.9]}}}, "in_rev-vdW-DF2": {"apart": {"SiCl3F*": "no bond to the slab", "Cl*": "Cl to 1 Si and 1 Zr", "SiCl2F*": "Si to 1 Si; Cl to 1 Zr"}, "along_the_path": {"before": {"eV_against_the_top_on_the_structures_mesh": -0.23, "parting_Si2–Cl5_Å": 2.03, "bonded": "no bond to the slab"}, "top": {"eV_against_the_top_on_the_structures_mesh": 0.0, "parting_Si2–Cl5_Å": 2.1, "bonded": "Cl to 1 Zr"}, "after": {"eV_against_the_top_on_the_structures_mesh": -0.8, "parting_Si2–Cl5_Å": 2.27, "bonded": "Si to 1 Si; Cl to 1 Zr (×3)"}}, "at_the_top": {"bonds_to_the_slab_Å": {"Cl5–Zr(s)": [2.98]}, "own_bonds_Å": {"F1–Si2": 1.6, "Si2–Cl3": 2.05, "Si2–Cl4": 2.06, "Si2–Cl5": 2.1}, "bader_charge_e": -0.21, "bader_charges_e": {"F1": -0.84, "Si2": 2.84, "Cl3": -0.73, "Cl4": -0.73, "Cl5": -0.75}, "work_function_eV": {"clean": 4.95, "with_it": 5.19}, "d_band_centre_of_the_bonded_atoms_when_clean_eV": 1.31, "largest_move_of_a_slab_atom_Å": 0.1, "wavenumbers_cm-1": "99i 26 37 39 65 77 125 144 158 273 282 363 532 566 840", "structure_Å": "F1 0.00 0.00 4.18; Si2 0.25 -0.14 2.60; Cl3 2.11 0.71 2.42; Cl4 0.19 -2.18 2.38; Cl5 -1.42 0.98 1.99; Zr(s) -1.72 1.20 -0.97"}}, "notes": ["SiCl3F* is taken as it lands from the gas, with no full bond from its Si to the slab. A form with one may be much lower, and may be the one in which it lands on another face.", "In RPBE the reactant lies above the free molecule at this structure, so that method's rates here mean little."], "run_times": ["a search for a fragment's poses with the learned potential PET-MAD (59 atoms): 226 s on 16 vCPUs (AMD EPYC).", "a search for a step's saddles with the learned potential PET-MAD, 2 runs (59 atoms): 683 to 1,053 s each on 16 vCPUs (Intel Xeon).", "rev-vdW-DF2 search for a saddle and its ends in our DFT code, with the learned potential PET-MAD choosing the steps, 3 runs (59 atoms): 404 to 463 s each on 16 vCPUs (AMD EPYC).", "rev-vdW-DF2 relaxation of a slab in our DFT code (54 atoms): 18 s on 16 vCPUs (AMD EPYC).", "rev-vdW-DF2 single point on a slab in our DFT code, with a search for lower electronic states, 3 runs (54 to 59 atoms): 10 to 330 s each on 16 vCPUs (AMD EPYC, Intel Xeon).", "r²SCAN+rVV10 single point on a slab in our DFT code, with a search for lower electronic states, 2 runs (54 to 59 atoms): 71 to 227 s each on 16 vCPUs (AMD EPYC, Intel Xeon).", "optB88-vdW single point on a slab in our DFT code, with a search for lower electronic states, 2 runs (54 to 59 atoms): 27 to 75 s each on 16 vCPUs (Intel Xeon).", "RPBE single point on a slab in our DFT code, with a search for lower electronic states, 2 runs (54 to 59 atoms): 42 to 48 s each on 16 vCPUs (Intel Xeon).", "searches for saddles and their ends with a learned potential, and not DFT (59 atoms): 11 s on one shared H100.", "rev-vdW-DF2 force constants of an adsorbate by finite differences in our DFT code (59 atoms): 301 s on 16 vCPUs (AMD EPYC)."]}